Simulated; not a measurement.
{"formula": "SrBi15Ti12O48", "space_group": "P1", "property": "refractive index and optical absorption", "method": {"name": "r²SCAN by independent particles, moved to HSE06's gap, without excitons, local fields, phonons or spin–orbit coupling", "program": "dft", "known_error": "We have no test on magnets, and in our tests on 54 other crystals with direct gaps over 1.2 eV, it missed the refractive index measured below the gap by 3% on average."}, "notes": ["The onsets share the error of HSE06's gap. We have no test on such magnets, and in our tests on 44 magnetic insulators of 3d metals HSE06 missed the measured gap by 0.7 eV on average.", "Coordinates of k are in the reciprocal axes of the conventional cell.", "The remaining notes are on the crystal's structure and ground state.", "r²SCAN can choose the wrong magnetic order, or give one to a crystal that really has none."], "caution": "Some of these results are doubtful; see the notes after them.", "values": {"refractive_index_at_long_wavelengths": 2.53, "electronic_permittivity": 6.38, "refractive_index_at_589_nm": 2.54, "refractive_index_at_589_nm_by_polarisation": {"at 40° from c": 2.47, "at 45° from b": 2.56, "at 45° from a": 2.6}, "birefringence_at_long_wavelengths": 0.118, "birefringence_at_589_nm": 0.136, "abbe_number": null, "onset_of_direct_absorption_at_1_per_μm_eV": 0.89, "onset_above_band_gap_eV": 0.12, "onset_of_direct_absorption_at_10_per_μm_eV": 4.12, "direct_absorption_at_589_nm_per_μm": 4.8, "efficiency_of_an_ideal_solar_cell_0.5_μm_thick_by_direct_absorption_percent": 18.8}, "structure": {"cell": {"a": 5.433, "b": 10.78, "c": 16.917, "alpha": 89.96, "beta": 80.83, "gamma": 89.75}, "sites": [["Sr", "1a", -0.0023, 0.0018, 0.0015], ["Bi", "1a", 0.1006, 0.0041, 0.7412], ["Bi", "1a", 0.0951, 0.5003, 0.7449], ["Bi", "1a", 0.2153, 0.0098, 0.4545], ["Bi", "1a", 0.2133, 0.5098, 0.455], ["Bi", "1a", 0.2972, 0.2575, 0.3016], ["Bi", "1a", 0.3001, 0.7587, 0.3012], ["Bi", "1a", 0.4504, 0.2417, 0.0123], ["Bi", "1a", 0.4556, 0.7451, 0.0125], ["Bi", "1a", 0.5898, 0.2494, 0.7446], ["Bi", "1a", 0.6016, 0.7465, 0.7393], ["Bi", "1a", 0.7123, 0.2376, 0.4549], ["Bi", "1a", 0.7154, 0.7369, 0.4552], ["Bi", "1a", 0.7981, 0.4892, 0.3018], ["Bi", "1a", 0.7988, 0.9893, 0.3011], ["Bi", "1a", 0.9542, 0.5021, 0.0117], ["Ti", "1a", 0.0748, 0.7557, 0.8702], ["Ti", "1a", 0.0717, 0.2529, 0.8701], ["Ti", "1a", 0.2002, 0.2519, 0.618], ["Ti", "1a", 0.2097, 0.7544, 0.6179], ["Ti", "1a", 0.4353, 0.496, 0.134], ["Ti", "1a", 0.4453, 0.9969, 0.1316], ["Ti", "1a", 0.57, 0.9976, 0.8743], ["Ti", "1a", 0.5747, 0.4967, 0.8681], ["Ti", "1a", 0.7064, 0.9992, 0.6173], ["Ti", "1a", 0.7035, 0.4939, 0.6185], ["Ti", "1a", 0.9293, 0.2473, 0.1341], ["Ti", "1a", 0.9337, 0.7551, 0.1321], ["O", "1a", 0.0187, 0.4025, 0.6205], ["O", "1a", 0.0261, 0.9024, 0.6222], ["O", "1a", 0.0312, 0.1282, 0.3756], ["O", "1a", 0.0319, 0.6284, 0.3756], ["O", "1a", 0.031, 0.8787, 0.3756], ["O", "1a", 0.0291, 0.3784, 0.3764], ["O", "1a", 0.0516, 0.7158, 0.9813], ["O", "1a", 0.064, 0.2298, 0.9813], ["O", "1a", 0.1773, 0.2856, 0.7501], ["O", "1a", 0.195, 0.7918, 0.7513], ["O", "1a", 0.2046, 0.8768, 0.096], ["O", "1a", 0.2052, 0.3802, 0.0997], ["O", "1a", 0.2229, 0.1358, 0.1131], ["O", "1a", 0.235, 0.6359, 0.1128], ["O", "1a", 0.2653, 0.2176, 0.5134], ["O", "1a", 0.2659, 0.7172, 0.5139], ["O", "1a", 0.3305, 0.1081, 0.8453], ["O", "1a", 0.3364, 0.6105, 0.8447], ["O", "1a", 0.3765, 0.855, 0.8863], ["O", "1a", 0.389, 0.9757, 0.2352], ["O", "1a", 0.3995, 0.3518, 0.8769], ["O", "1a", 0.3887, 0.4786, 0.2375], ["O", "1a", 0.4277, 0.1073, 0.6521], ["O", "1a", 0.433, 0.6123, 0.6544], ["O", "1a", 0.5149, 0.3501, 0.6215], ["O", "1a", 0.5278, 0.8475, 0.6212], ["O", "1a", 0.5166, 0.033, 0.9834], ["O", "1a", 0.5303, 0.1199, 0.3756], ["O", "1a", 0.5291, 0.3695, 0.3759], ["O", "1a", 0.5318, 0.6199, 0.3761], ["O", "1a", 0.5301, 0.8697, 0.3755], ["O", "1a", 0.5642, 0.5309, 0.9799], ["O", "1a", 0.6765, 0.9546, 0.7511], ["O", "1a", 0.6823, 0.4617, 0.7491], ["O", "1a", 0.6965, 0.866, 0.0984], ["O", "1a", 0.7064, 0.3714, 0.0976], ["O", "1a", 0.7139, 0.1179, 0.1175], ["O", "1a", 0.7356, 0.6114, 0.1131], ["O", "1a", 0.7669, 0.5329, 0.5141], ["O", "1a", 0.7657, 0.0305, 0.5125], ["O", "1a", 0.8276, 0.1424, 0.8515], ["O", "1a", 0.8324, 0.6477, 0.8387], ["O", "1a", 0.8809, 0.8961, 0.8813], ["O", "1a", 0.9018, 0.4053, 0.8769], ["O", "1a", 0.8894, 0.7734, 0.2358], ["O", "1a", 0.8883, 0.27, 0.2376], ["O", "1a", 0.9261, 0.1401, 0.6521], ["O", "1a", 0.9256, 0.6472, 0.6555]], "relaxed_in": "r²SCAN", "starting_structure": "a guess, made by putting other elements into another crystal's structure, and relaxing or resizing it with learned potentials"}, "ground_state": {"method": "r²SCAN", "program": "dft", "energy_above_hull_meV_per_atom": 8, "magnetic_order": "ferromagnetic", "kind_of_order_is_decided_in_this_method": false}, "notes_on_the_results": {"notes": ["Every transition is moved up by 0.57 eV, which makes the least direct gap 0.84 eV, as in HSE06. The band gap in HSE06 is 0.77 eV, and without phonons nothing is absorbed between the two. The calculated cell is nearly 2 copies of a smaller one, whose bands it folds together, so the least direct gap here may be an indirect gap of that smaller cell.", "The transition across r²SCAN's least direct gap, at the zone-boundary point k = (0, 0.5, 0) in this cell's folded zone, is forbidden or nearly so: its Kane energy 2|p|²/m is under 0.01 eV. No transition at that point up to 3.0 eV higher has a mean Kane energy of 1 eV.", "Some polarisation reaches 1 per μm at 0.87 eV, and each has done so by 1.24 eV. But they don't all reach it at once until 1.43 eV.", "Up to 8 eV, the mean ε₂, smoothed by 0.1 eV, has peaks of 1.1 at 1.0 eV, 1.0 at 2.1 eV, 8.2 at 5.5 eV and 8.6 at 7.3 eV.", "Light of 589 nm lies above the direct gap, so the index there is the real part of a complex one, which we haven't tested and which can change fast with the wavelength. The mean index doesn't rise from 656 nm to 486, where it is 2.62 and 2.50, so it has no Abbe number.", "Sunlight (AM1.5G) offers 56.4 mA/cm² above the band gap of 0.77 eV, of which a film 500 nm thick on a mirror, with no reflection at its front, absorbs 42.4 by direct transitions. With only the radiative loss of a perfect absorber with that gap, a film's efficiency would be 18.8%. That is as uncertain as the absorption near the edge.", "The shift exceeds the gap that it corrects, so the strength of the absorption near the edge is uncertain. Where that absorption is strong, the index is uncertain too, even at long wavelengths. In a magnet one shift for all transitions is crude, and those within an ion's own shell, which colour many such crystals, are missing. If p, d or f levels of Bi form a band edge, spin–orbit coupling mixes them, which can brighten a weak or forbidden transition, though not one that parity forbids, and can shrink the spread between polarisations.", "The remaining notes are on the crystal's structure and ground state.", "The magnetic order is undecided, since the lowest states are too close to rank with confidence.", "The gap depends on the order: in r²SCAN and on the same k-points, another state, with opposed spins and no net moment, has a gap that is 0.08 eV wider.", "The ground state's band edges weren't searched for again with spin–orbit coupling, so its gap with that may be too wide.", "In r²SCAN, a gap as narrow as this crystal's is often half the real one, or less."]}, "run_times": {"this_property": ["HSE06 single point with band energies, 2 runs (76 atoms, 6 k-points, spin-polarised): 4.3 min (bands at 3 k-points) and 8.6 min (bands at 8 k-points) on 32 vCPUs (Intel Xeon).", "PBEsol+U single point (76 atoms, 4 k-points, spin-polarised): 16 s on 16 vCPUs (Intel Xeon).", "HSE06 single point (76 atoms, 6 k-points, spin-polarised): 3.1 min on 32 vCPUs (Intel Xeon).", "r²SCAN single point with independent-particle optics (76 atoms, 42 k-points, 613 bands, k·p interpolation between the k-points, spin-polarised): 7.7 min on 16 vCPUs (AMD EPYC).", "r²SCAN single point with independent-particle optics (76 atoms, 42 k-points, 1 k-point for the optics, 151 empty bands, spin-polarised): 20 min on 16 vCPUs (Intel Xeon).", "Together these used 16 vCPU-hours."]}}